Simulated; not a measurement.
{"material": "amorphous Hf₆₇Al₂₂Ti₁₁ oxide", "family": "amorphous high-κ oxides", "design": {"base": "Hf", "second": "Al", "second_percent": 22, "third": "Ti", "third_percent": 11, "fourth": null, "fourth_percent": 0, "nitrogen": 0}, "nominal_atomic_percent": {"Al": 7.61, "Hf": 23.18, "O": 65.4, "Ti": 3.81}, "method": "One cell of this glass, which learned potentials quenched from the melt and DFT then relaxed. One cell's values scatter about the glass's. Springs kept the hot anions from pairing. So fast a quench leaves more disorder than a real glass has, and the composition may really crystallise or unmix. VASP then calculated the cells in r²SCAN+rVV10 at one k-point, without spin. A learned potential proposes how the ions follow a strain or a field, and directions in which it slides are pinned. That can leave one cell's modulus a fifth too high. The moduli are Voigt's averages, an upper bound. Neighbours are counted within 1.32 times the cation's usual distance to its three nearest anions, and their means are over the cations. The mean bond length averages each kind of bond's median. The formation energy is from the elements' crystals and molecules, with no correction. The electrons' responses are plain r²SCAN's. The spectrum is of independent electrons on a finer mesh, with the empty bands raised by HSE06's shift. Tauc's line is fitted where α is 30,000 to 200,000 per cm, and no gap is given where it ends well below the cells' lowest transitions. The index is at 633 nm, from ε∞ in a finite field, with that spectrum's dispersion.", "check_against_measurements": {"summary": "Against measurements on dense films and bulk glasses of oxides and oxynitrides, this method's mean error, and its root-mean-square error in a change, were: density 1% low and 5% (45 cases); Young's modulus 18% low and 21% (29 cases); index 1% high and 3% (34 cases); dielectric constant κ 3% low and 37% (76 cases); Tauc gap 13% low and 23% (31 cases, and 1 with no value). Over amorphous materials of all sorts, they were 1% high and 2% for 50 bond lengths, and 1% high and 13% for 53 coordination numbers. No formation energy or thermal conductivity was compared.", "properties": {"density": {"bar": "met", "least_change_taken_as_resolved": "12%"}, "Young's modulus": {"bar": "missed, with an error in a change of 21% (23% among films), against a bar of 11% and 64% for predicting no change", "least_change_taken_as_resolved": "26%"}, "refractive index": {"bar": "missed, with an error in a change of 4.1% among films, against a bar of 3.5% and 19% for predicting no change", "least_change_taken_as_resolved": "7%"}, "dielectric constant κ": {"bar": "missed, with an error in a change of 37% (45% among films), against a bar of 15% and 90% for predicting no change", "least_change_taken_as_resolved": "57%"}, "Tauc gap": {"bar": "missed, with an error in a change of 23%, against a bar of 9% and 39% for predicting no change", "least_change_taken_as_resolved": "26%"}, "mean bond length": {"bar": "missed, with an error in a change of 2.7% among films, against a bar of 2% and 22% for predicting no change", "least_change_taken_as_resolved": "4%"}, "mean coordination number": {"bar": "missed, with an error in a change of 13% (15% among films), against a bar of 10% and 69% for predicting no change", "least_change_taken_as_resolved": "17%"}}}, "atoms_in_the_cell": {"Al": 8, "Hf": 23, "O": 66, "Ti": 4}, "density_g_per_cm3": 7.905, "youngs_modulus_gpa": 161.734, "mean_coordination": 5.943, "mean_bond_length_angstrom": 2.048, "formation_energy_ev_per_atom": -3.586, "static_dielectric_constant": 17.225, "refractive_index": 2.068, "tauc_gap_ev": 4.165, "bulk_modulus_gpa": 156.182, "shear_modulus_gpa": 60.921, "electronic_dielectric_constant": 4.15, "hse06_gap_between_levels_at_gamma_ev": 4.361, "failures": [], "structure_from_the_learned_potential": {"cubic_cell_side_angstrom": 10.555, "positions_angstrom": {"Al": [[9.867, 8.363, 9.664], [4.835, 5.227, 5.175], [8.994, 0.651, 0.897], [5.708, 7.827, 9.434], [1.782, 2.205, 10.492], [0.666, 0.227, 8.576], [3.188, 9.184, 8.39], [5.858, 5.871, 2.839]], "Hf": [[5.442, 2.944, 10.253], [4.005, 2.425, 4.173], [1.701, 7.212, 4.394], [0.518, 2.338, 2.525], [9.545, 6.073, 2.958], [9.703, 9.434, 3.701], [3.872, 5.677, 9.647], [6.837, 1.482, 5.612], [1.245, 1.003, 5.733], [9.349, 3.571, 5.209], [8.241, 5.704, 9.637], [6.344, 4.275, 7.508], [3.834, 1.859, 7.752], [5.636, 0.789, 2.009], [9.713, 6.533, 6.513], [2.936, 4.722, 2.148], [6.576, 7.506, 6.305], [6.351, 0.044, 8.965], [1.972, 4.833, 6.713], [4.133, 9.758, 5.164], [0.657, 5.647, 10.268], [1.325, 9.476, 1.017], [9.096, 2.476, 8.705]], "O": [[9.271, 2.401, 1.323], [0.962, 8.79, 2.904], [7.264, 3.818, 9.423], [4.406, 4.388, 0.648], [7.484, 5.16, 2.464], [0.183, 9.884, 5.458], [5.939, 9.107, 5.477], [7.499, 0.305, 7.249], [2.695, 2.943, 6.284], [7.839, 2.717, 4.146], [5.501, 3.563, 5.789], [10.203, 7.41, 4.514], [1.175, 5.899, 2.983], [10.053, 1.207, 7.2], [5.817, 1.448, 3.903], [2.742, 0.694, 4.471], [8.243, 7.757, 10.286], [1.356, 3.674, 0.889], [1.158, 6.735, 6.362], [3.074, 5.625, 5.202], [5.861, 2.059, 8.259], [4.562, 4.077, 8.524], [8.335, 0.079, 4.93], [2.198, 3.267, 3.388], [2.055, 0.767, 7.531], [3.238, 8.869, 1.091], [6.026, 6.396, 4.529], [9.511, 5.672, 0.866], [1.84, 9.726, 9.446], [6.055, 6.138, 9.725], [0.147, 2.2, 4.611], [4.056, 1.95, 2.214], [2.481, 5.952, 0.506], [10.01, 9.448, 8.223], [8.804, 5.489, 4.955], [4.717, 4.318, 3.505], [9.776, 4.246, 9.319], [3.312, 8.302, 3.986], [5.286, 5.946, 6.849], [3.099, 8.959, 6.624], [2.099, 5.236, 8.653], [4.415, 10.47, 8.414], [5.481, 0.998, 0.016], [6.425, 8.561, 8.057], [6.132, 7.46, 1.912], [4.1, 6.371, 2.495], [8.033, 2.991, 6.79], [3.957, 7.686, 9.118], [4.766, 1.076, 6.013], [5.072, 9.729, 3.017], [10.061, 0.461, 2.586], [9.938, 6.704, 8.712], [6.604, 2.715, 1.467], [1.562, 1.028, 1.233], [8.171, 1.056, 9.793], [8.537, 8.194, 6.332], [9.941, 9.847, 0.235], [8.7, 7.986, 2.567], [6.078, 9.152, 10.516], [3.299, 2.267, 9.668], [0.03, 4.424, 6.598], [0.38, 1.758, 9.476], [9.82, 4.011, 3.139], [7.832, 5.791, 7.532], [0.62, 7.669, 0.121], [7.61, 10.369, 1.73]], "Ti": [[4.276, 8.234, 2.333], [7.996, 3.362, 2.4], [7.434, 8.539, 1.243], [9.053, 10.077, 6.633]]}}, "structure_relaxed_by_dft": {"cubic_cell_side_angstrom": 10.537, "positions_angstrom": {"Al": [[9.852, 8.343, 9.66], [4.829, 5.226, 5.172], [8.972, 0.654, 0.901], [5.708, 7.808, 9.42], [1.787, 2.189, 10.488], [0.663, 0.231, 8.562], [3.182, 9.164, 8.367], [5.84, 5.848, 2.826]], "Hf": [[5.427, 2.935, 10.235], [3.996, 2.436, 4.179], [1.691, 7.207, 4.38], [0.509, 2.337, 2.535], [9.529, 6.063, 2.953], [9.67, 9.416, 3.7], [3.866, 5.666, 9.623], [6.827, 1.456, 5.592], [1.248, 1.004, 5.723], [9.319, 3.57, 5.197], [8.228, 5.688, 9.632], [6.339, 4.261, 7.494], [3.826, 1.859, 7.731], [5.601, 0.785, 1.999], [9.691, 6.516, 6.509], [2.941, 4.693, 2.131], [6.571, 7.492, 6.286], [6.34, 0.041, 8.942], [1.965, 4.829, 6.69], [4.13, 9.745, 5.138], [0.659, 5.629, 10.244], [1.33, 9.45, 1.02], [9.078, 2.471, 8.694]], "O": [[9.253, 2.403, 1.307], [0.96, 8.785, 2.911], [7.258, 3.801, 9.397], [4.428, 4.402, 0.648], [7.468, 5.145, 2.46], [0.176, 9.863, 5.454], [5.948, 9.117, 5.478], [7.499, 0.317, 7.243], [2.686, 2.929, 6.25], [7.81, 2.704, 4.134], [5.476, 3.559, 5.777], [10.177, 7.398, 4.507], [1.165, 5.893, 2.966], [10.049, 1.201, 7.194], [5.789, 1.433, 3.891], [2.742, 0.691, 4.456], [8.226, 7.738, 10.269], [1.356, 3.661, 0.893], [1.155, 6.714, 6.353], [3.071, 5.616, 5.176], [5.848, 2.055, 8.248], [4.556, 4.07, 8.505], [8.322, 0.087, 4.922], [2.189, 3.265, 3.397], [2.054, 0.774, 7.527], [3.25, 8.872, 1.084], [6.005, 6.406, 4.513], [9.487, 5.658, 0.863], [1.83, 9.699, 9.425], [6.057, 6.122, 9.711], [0.139, 2.194, 4.614], [4.045, 1.986, 2.188], [2.481, 5.933, 0.5], [9.988, 9.433, 8.223], [8.766, 5.484, 4.944], [4.722, 4.319, 3.497], [9.77, 4.244, 9.282], [3.312, 8.285, 3.975], [5.274, 5.938, 6.843], [3.088, 8.946, 6.599], [2.094, 5.22, 8.63], [4.403, 10.452, 8.395], [5.465, 0.989, 0.009], [6.429, 8.543, 8.047], [6.129, 7.436, 1.902], [4.083, 6.358, 2.475], [8.012, 2.979, 6.775], [3.96, 7.671, 9.09], [4.758, 1.077, 6.002], [5.079, 9.697, 3.021], [10.029, 0.476, 2.596], [9.926, 6.699, 8.698], [6.585, 2.699, 1.467], [1.557, 1.014, 1.242], [8.154, 1.044, 9.784], [8.526, 8.187, 6.312], [9.915, 9.819, 0.256], [8.687, 7.971, 2.558], [6.071, 9.137, 10.502], [3.3, 2.269, 9.659], [0.025, 4.41, 6.58], [0.375, 1.75, 9.477], [9.798, 4.001, 3.143], [7.824, 5.783, 7.511], [0.625, 7.648, 0.135], [7.585, 10.362, 1.737]], "Ti": [[4.273, 8.213, 2.327], [7.973, 3.347, 2.391], [7.423, 8.536, 1.242], [9.05, 10.054, 6.633]]}}, "run_times": ["melt and quench on the learned potential PET-MAD-S 1.6 (with VASP's single points, to correct its pressure), 6 runs (101 to 104 atoms): 5,218 to 8,791 s each on 4 vCPUs (AMD EPYC).", "r²SCAN+rVV10 relaxation in VASP, 6 runs (101 to 104 atoms): 332 to 3,915 s each on 16 vCPUs (AMD EPYC).", "r²SCAN response to a field in VASP, 4 runs (101 to 104 atoms): 805 to 1,713 s each on 16 vCPUs (AMD EPYC, Intel Xeon).", "r²SCAN+rVV10 force constants in VASP, 4 runs (101 to 104 atoms): 644 to 1,142 s each on 16 vCPUs (AMD EPYC).", "r²SCAN+rVV10 elastic constants in VASP, 6 runs (101 to 104 atoms): 1,234 to 1,536 s each on 16 vCPUs (AMD EPYC, Intel Xeon).", "HSE06 levels in VASP, 4 runs (101 to 104 atoms): 154 to 357 s each on 16 vCPUs (AMD EPYC, Intel Xeon).", "r²SCAN optical spectrum in VASP, 4 runs (101 to 104 atoms): 533 to 831 s each on 16 vCPUs (AMD EPYC, Intel Xeon)."]}